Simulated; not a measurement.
{"property": "hyperfine couplings of a paramagnetic defect, as ESR and ENDOR would see them", "host": "α-quartz SiO₂", "formula": "SiO2", "defect": "an interstitial Au", "symbol": "Au_i", "charge": 2, "spin_S": "1/2", "method": "Every coupling is calculated by DFT, and not measured, in the plane-wave PAW program VASP 6.6.1 (a patched build), with the tensors as in Szász, Hornos, Marsman and Gali (Phys. Rev. B 88, 075202). Each is under its method's name: the screened hybrid HSE06; DD-PBE0, an unscreened hybrid with a share of 1/ε∞ = 0.417 of exact exchange (with ε∞ from r²SCAN in our DFT code); the meta-GGA r²SCAN; or the GGA PBEsol. With less exact exchange a trapped carrier tends to spread further. The cell has 144 sites, on r²SCAN's lattice from our DFT code, with the Γ point alone, a cutoff of 400 eV and the PAW files Au, O and Si_GW. The starting structure and the spin came from an earlier search over sites, shapes and spins, in r²SCAN and HSE06 in our DFT code. HSE06 relaxed it at that spin, aiming at forces under 0.05 eV/Å. Each method was then made self-consistent at that one structure and spin, from HSE06's orbitals. The contact term includes VASP's perturbative term for the core's polarisation at Au and O, which VASP finds with a GGA's potential in every method. It leaves out the frozen core's polarisation at Si. No quadrupole coupling is given for Au, as the field gradient there depends too much on the PAW file or on spin–orbit coupling. The calculation is scalar-relativistic, with no spin–orbit coupling, and so has no g shift and no orbital term. It has no vibrations either. Nuclear spins, moments and abundances are from EasySpin's table, after Stone (IAEA INDC(NDS)-0658 and 0650).", "lab_check": "For transition-metal guests' own nuclei, the method missed its check against 28 measured couplings: HSE06's median error in a coupling's size was 39%, with 8 within 30%. DD-PBE0's was 39%, r²SCAN's 51% and PBEsol's 48%. Even the 16 d³ and d⁵ ions of V to Fe, which have little orbital moment, were all too small in size in HSE06, by 30 to 57%. The 5 d⁷ and d⁸ ions of Co, Ni and Cu, whose orbital term is left out, were all too large, by 15 to 216%. For nuclei other than transition-metal guests' own, the method passed its check against 73 measured couplings of 45 centres: HSE06's median error in a coupling's size was 7%, with 65 within 30%. DD-PBE0's was 7%, r²SCAN's 10% and PBEsol's 19%. HSE06's median error in 16 measured quadrupole couplings' sizes was 8%, and 58 of 71 centres had the point group of their source's model. Signs weren't checked, and many of the measured values were read from abstracts or from others' tables. Another 8 measured centres have no finished calculation.", "known_error": "In tests in HSE06 on a few centres, the largest coupling of the atom with the most spin changed by up to 7% in a cell twice as large (5 centres, in SiC, AlN, Si₃N₄ and HfO₂), by up to 3% with a higher cutoff and finer grids (9 centres), and by under 1% when relaxed further (10). In the first two of those tests, weaker couplings changed by up to 11% and 6%. All of those were at the Γ point. For five more centres in smaller cells of InGaZnO₄, In₂O₃ and ZnO, three of them at a mean-value point, the higher cutoff and finer grids changed none by over 4%. In narrower gaps the spin reaches further, and the errors are larger: for Se⁺ in Si, in PBEsol, 512 sites on a mesh changed the nearest Si's coupling by about 20%, and a weaker one by over a factor of two. Each PAW file was tested on a few small radicals or free ions, against all-electron X2C in PySCF in the same functional, with the coupling's operator by our own code. Each isotope below has VASP's error in a for the worst test with s-like spin, and for the worst with pure p or d spin, whose a comes from polarisation alone, where there was such a test. Those errors are percentages of the all-electron HSE06 value, and a positive one lies on the side away from zero. With p or d spin, much of r²SCAN's and PBEsol's difference from HSE06 in a is this error in the core's treatment, so b and the atoms' spins compare the functionals more fairly. The field gradients weren't tested in that way. Quadrupole couplings of B, Zn, Ga, Ge and In may be somewhat off. Searching 47 defects again, with three times the random moves, found a state that was over 0.1 eV lower at 5 of their 154 stable charges (3%), all in oxides.", "definitions": "Couplings are for H = S·A·I, with the state's whole spin S, and include the sign of the isotope's magnetic moment. The isotropic part a is the contact term. The axial part b is half of the dipolar principal value of largest size, so an axial tensor has a + 2b along its axis and a − b across it. At g = 2, 28.0 MHz splits a line by 1 mT. Vzz is the electric field gradient's principal value of largest size, and η is |Vxx − Vyy|/|Vzz|. In the methods other than HSE06, b and Vzz are from the principal values whose axes lie nearest to HSE06's. An atom's spin is the net spin, in electrons, of all the space that is nearer to it than to any other atom, so a vacancy's is shared among its neighbours. The parts by angular momentum are those within its PAW sphere, which misses much of a diffuse orbital and can take in some of a neighbour's. Places are in Å from the defect's middle. They and the axes are in the Cartesian frame of the primitive cell below. A small v is a vacancy.", "notes": ["Spin lies in the d shell of Au. Except in high-spin d⁵ and octahedral d³, the missing orbital term can change its couplings by up to a factor of three, or even their sign."], "structure_in_HSE06": {"in_words": "One Au lies between the sites, with 6 O at 2.04 to 2.58 Å.", "atoms_as_element_x_y_z_spin": ["Au 0.00 0.00 0.00 0.60", "O 1.77 0.97 -0.24 0.07", "O -1.73 -1.05 0.24 0.07"]}, "spin_on_all_atoms_by_element": {"HSE06": {"Au": 0.6, "O": 0.4, "Si": 0.0}, "DD-PBE0": {"Au": 0.67, "O": 0.34, "Si": -0.01}, "r²SCAN": {"Au": 0.55, "O": 0.46, "Si": -0.01}, "PBEsol": {"Au": 0.5, "O": 0.5, "Si": 0.0}}, "isotopes": {"¹⁹⁷Au": {"I": "3/2", "γ/2π_MHz/T": 0.741, "Q_barn": 0.547, "natural_abundance_percent": 100.0, "tests_on_radicals": {"with pure d spin": {"all_electron_a_in_HSE06_MHz": -179, "VASP's_error_percent": {"HSE06": -9, "PBEsol": 14}}, "with s-like spin": {"all_electron_a_in_HSE06_MHz": 2786, "VASP's_error_percent": {"HSE06": 5, "r²SCAN": 8, "PBEsol": 12}}, "VASP's_error_in_b_in_HSE06_percent": 25}}, "¹⁷O": {"I": "5/2", "γ/2π_MHz/T": -5.774, "Q_barn": -0.0256, "natural_abundance_percent": 0.038, "tests_on_radicals": {"with s-like spin": {"all_electron_a_in_HSE06_MHz": -275, "VASP's_error_percent": {"HSE06": 3, "r²SCAN": 15, "PBEsol": 6}}, "with pure p spin": {"all_electron_a_in_HSE06_MHz": -58.8, "VASP's_error_percent": {"HSE06": 5, "r²SCAN": 69, "PBEsol": 19}}, "VASP's_error_in_b_in_HSE06_percent": 2}}, "²⁹Si": {"I": "1/2", "γ/2π_MHz/T": -8.465, "natural_abundance_percent": 4.6832, "tests_on_radicals": {"with s-like spin": {"all_electron_a_in_HSE06_MHz": -416, "VASP's_error_percent": {"HSE06": 1, "r²SCAN": -5, "PBEsol": 2}}, "with pure p spin": {"all_electron_a_in_HSE06_MHz": -145, "VASP's_error_percent": {"HSE06": 3, "r²SCAN": -15, "PBEsol": 8}}, "VASP's_error_in_b_in_HSE06_percent": -1}}}, "about_the_shells": "No symmetry was imposed on the runs. The approximate point group has those of the crystal's operations that keep the nearby atoms within 0.07 Å (0.2 Å in a flexible network, if its bonds match), and the main spins and their couplings within 15%, in HSE06 or on a mesh if one was run. Spins and tensors are averaged over it, since the supercell and its k-point often have less symmetry than the defect. Where they split like nuclei by more than that, the group found is too low. A shell is the nuclei of one element that lie about as far from the defect's middle and whose principal values match within about 5% of the largest, by symmetry or by chance. Its values are their mean, and its place, neighbours and axis are those of one of them. Only the defect's own atoms, those with the most spin and the most strongly coupled are given, and none that lies nearly as close to the defect's image in the next cell. The values are for one frozen structure, whose spin can be gathered on fewer atoms than ESR finds. A real centre that hops or tunnels between like distortions shows their average, and one on another of the host's sites may differ.", "approximate_point_group": "C2", "shells": [{"nucleus": "¹⁹⁷Au", "count": 1, "role": "the defect's own and the one with the most spin in HSE06", "place_Å": "0.00 0.00 0.00", "neighbours": "2 O at 2.04 Å", "spin_on_each_atom": {"HSE06": 0.605, "DD-PBE0": 0.665, "r²SCAN": 0.545, "PBEsol": 0.496}, "spin_in_its_sphere_in_HSE06": {"s": 0.073, "p": -0.004, "d": 0.52}, "isotropic_a_MHz": {"HSE06": 368, "r²SCAN": 394, "PBEsol": 389}, "core's_part_of_a_in_HSE06_MHz": -87.1, "axial_b_MHz": {"HSE06": 24.3, "DD-PBE0": 26.9, "r²SCAN": 21.4, "PBEsol": 19.3}, "principal_values_in_HSE06_MHz": [416, 355, 332], "axis_of_b_in_HSE06": "0.85 0.49 -0.18"}, {"nucleus": "¹⁷O", "count": 2, "place_Å": "-1.55 0.38 -1.88", "from_the_nearest_atom_with_the_most_spin_Å": 2.47, "neighbours": "2 Si at 1.64 to 1.66 Å", "spin_on_each_atom": {"HSE06": 0.074, "DD-PBE0": 0.063, "r²SCAN": 0.084, "PBEsol": 0.088}, "spin_in_its_sphere_in_HSE06": {"s": 0.004, "p": 0.065}, "isotropic_a_MHz": {"HSE06": -30.1, "DD-PBE0": -32.0, "r²SCAN": -33.5, "PBEsol": -25.2}, "core's_part_of_a_in_HSE06_MHz": 10.6, "axial_b_MHz": {"HSE06": -13.3, "DD-PBE0": -11.7, "r²SCAN": -14.7, "PBEsol": -14.5}, "principal_values_in_HSE06_MHz": [-56.6, -16.9, -16.8], "axis_of_b_in_HSE06": "0.73 -0.13 0.68", "quadrupole_coupling_eQVzz/h_MHz": {"HSE06": -4.73, "DD-PBE0": -4.89, "r²SCAN": -4.49, "PBEsol": -4.4}, "η_in_HSE06": 0.9}, {"nucleus": "¹⁷O", "count": 2, "place_Å": "-1.73 -1.05 0.24", "from_the_nearest_atom_with_the_most_spin_Å": 2.04, "neighbours": "2 Si at 1.70 Å and 1 Au at 2.04 Å", "spin_on_each_atom": {"HSE06": 0.074, "DD-PBE0": 0.07, "r²SCAN": 0.074, "PBEsol": 0.072}, "spin_in_its_sphere_in_HSE06": {"s": 0.004, "p": 0.06}, "isotropic_a_MHz": {"HSE06": -29.8, "DD-PBE0": -34.8, "r²SCAN": -28.8, "PBEsol": -20.6}, "core's_part_of_a_in_HSE06_MHz": 10.1, "axial_b_MHz": {"HSE06": -13.2, "DD-PBE0": -12.7, "r²SCAN": -12.9, "PBEsol": -12.1}, "principal_values_in_HSE06_MHz": [-56.1, -16.6, -16.6], "axis_of_b_in_HSE06": "0.83 0.54 -0.08", "quadrupole_coupling_eQVzz/h_MHz": {"HSE06": 6.96, "DD-PBE0": 6.9, "r²SCAN": 6.83, "PBEsol": 6.84}, "η_in_HSE06": 0.03}, {"nucleus": "¹⁷O", "count": 2, "place_Å": "0.27 -2.07 1.52", "from_the_nearest_atom_with_the_most_spin_Å": 2.58, "neighbours": "2 Si at 1.62 to 1.66 Å", "spin_on_each_atom": {"HSE06": 0.033, "DD-PBE0": 0.027, "r²SCAN": 0.038, "PBEsol": 0.043}, "spin_in_its_sphere_in_HSE06": {"s": 0.003, "p": 0.028}, "isotropic_a_MHz": {"HSE06": -22.3, "DD-PBE0": -21.9, "r²SCAN": -24.2, "PBEsol": -21.6}, "core's_part_of_a_in_HSE06_MHz": 4.23, "axial_b_MHz": {"HSE06": -5.73, "DD-PBE0": -4.89, "r²SCAN": -6.62, "PBEsol": -6.99}, "principal_values_in_HSE06_MHz": [-33.7, -16.6, -16.5], "axis_of_b_in_HSE06": "0.11 0.87 -0.49", "quadrupole_coupling_eQVzz/h_MHz": {"HSE06": -5.1, "DD-PBE0": -5.22, "r²SCAN": -4.83, "PBEsol": -4.75}, "η_in_HSE06": 0.75}, {"nucleus": "²⁹Si", "count": 2, "place_Å": "-2.71 -0.28 -0.92", "from_the_nearest_atom_with_the_most_spin_Å": 2.88, "neighbours": "4 O at 1.57 to 1.70 Å", "spin_on_each_atom": {"HSE06": -0.002, "DD-PBE0": -0.002, "r²SCAN": -0.002, "PBEsol": -0.001}, "spin_in_its_sphere_in_HSE06": {"s": -0.001, "p": -0.001, "d": -0.001}, "isotropic_a_MHz": {"HSE06": 5.35, "DD-PBE0": 5.32, "r²SCAN": 6.31, "PBEsol": 5.47}, "axial_b_MHz": {"HSE06": 0.35, "DD-PBE0": 0.33, "r²SCAN": 0.32, "PBEsol": 0.36}, "principal_values_in_HSE06_MHz": [6.05, 5.22, 4.78], "axis_of_b_in_HSE06": "-0.22 0.81 0.55"}, {"nucleus": "²⁹Si", "count": 2, "place_Å": "2.75 -0.23 -0.94", "from_the_nearest_atom_with_the_most_spin_Å": 2.91, "neighbours": "4 O at 1.57 to 1.70 Å", "spin_on_each_atom": {"HSE06": 0.0, "DD-PBE0": 0.0, "r²SCAN": 0.0, "PBEsol": 0.0}, "spin_in_its_sphere_in_HSE06": {"d": -0.001}, "isotropic_a_MHz": {"HSE06": 4.01, "DD-PBE0": 4.0, "r²SCAN": 4.54, "PBEsol": 3.87}, "axial_b_MHz": {"HSE06": 0.39, "DD-PBE0": 0.36, "r²SCAN": 0.38, "PBEsol": 0.42}, "principal_values_in_HSE06_MHz": [4.79, 3.8, 3.43], "axis_of_b_in_HSE06": "0.22 -0.55 0.81"}, {"nucleus": "²⁹Si", "count": 2, "place_Å": "-1.02 1.78 2.63", "from_the_nearest_atom_with_the_most_spin_Å": 3.33, "neighbours": "4 O at 1.59 to 1.66 Å", "spin_on_each_atom": {"HSE06": -0.001, "DD-PBE0": -0.001, "r²SCAN": -0.001, "PBEsol": 0.0}, "spin_in_its_sphere_in_HSE06": {"p": -0.001}, "isotropic_a_MHz": {"HSE06": 3.02, "DD-PBE0": 2.87, "r²SCAN": 3.63, "PBEsol": 3.05}, "axial_b_MHz": {"HSE06": -0.3, "DD-PBE0": -0.31, "r²SCAN": -0.28, "PBEsol": -0.27}, "principal_values_in_HSE06_MHz": [3.44, 3.19, 2.43], "axis_of_b_in_HSE06": "-0.38 0.52 0.76"}, {"nucleus": "¹⁷O", "count": 2, "place_Å": "-3.56 -1.38 -1.65", "from_the_nearest_atom_with_the_most_spin_Å": 4.17, "neighbours": "2 Si at 1.57 to 1.64 Å", "spin_on_each_atom": {"HSE06": 0.006, "DD-PBE0": 0.004, "r²SCAN": 0.01, "PBEsol": 0.012}, "spin_in_its_sphere_in_HSE06": {"p": 0.005}, "isotropic_a_MHz": {"HSE06": -0.42, "DD-PBE0": -0.37, "r²SCAN": -1.15, "PBEsol": -0.36}, "core's_part_of_a_in_HSE06_MHz": 0.92, "axial_b_MHz": {"HSE06": -1.11, "DD-PBE0": -0.74, "r²SCAN": -1.75, "PBEsol": -2.07}, "principal_values_in_HSE06_MHz": [-2.64, 0.84, 0.55], "axis_of_b_in_HSE06": "0.09 -0.57 0.82", "quadrupole_coupling_eQVzz/h_MHz": {"HSE06": -5.32, "DD-PBE0": -5.43, "r²SCAN": -5.04, "PBEsol": -5.0}, "η_in_HSE06": 0.14}], "agreement_between_methods": {"about": "Each is against HSE06. The overlap is 1 − Σ|s − s′|/Σ(|s| + |s′|) over all atoms, and is 1 where their spins are the same. The counts and the mean are over the shells above that have a principal value of 5 MHz or more in HSE06, and the mean is of the changes' sizes, in the principal value whose axis lies nearest to that of HSE06's largest.", "DD-PBE0": {"overlap_of_the_atoms'_spins": 0.94, "shells_with_the_same_sign_of_a": "5 of 5", "same_strongest_shell": true, "mean_change_in_the_largest_principal_value_percent": 5}, "r²SCAN": {"overlap_of_the_atoms'_spins": 0.94, "shells_with_the_same_sign_of_a": "5 of 5", "same_strongest_shell": true, "mean_change_in_the_largest_principal_value_percent": 9}, "PBEsol": {"overlap_of_the_atoms'_spins": 0.89, "shells_with_the_same_sign_of_a": "5 of 5", "same_strongest_shell": true, "mean_change_in_the_largest_principal_value_percent": 7}}, "host_crystal": {"space_group": "P3_221", "primitive_cell_Å": ["4.9192 0.0000 0.0000", "-2.4596 4.2602 0.0000", "0.0000 0.0000 5.4160"], "supercell_matrix": [[-2, 1, 0], [-2, -3, 0], [2, 1, 2]], "nearest_image_Å": 13}, "run_times": ["a rough start in PBEsol or PBEsol+U, an HSE06 relaxation, and the couplings in HSE06 and then in the three other methods, in VASP (145 atoms): 4,028 s on 16 vCPUs (AMD EPYC)."]}